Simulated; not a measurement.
{"formula": "Gd3InN", "space_group": "Pm-3m", "property": "phonon spectrum", "method": {"name": "harmonic phonons by finite displacements in r²SCAN", "program": "The DFT code for the forces and phonopy 4.13 for the interpolation, with our own scripts for the force constants and sums", "known_error": "In our tests on crystals that r²SCAN makes magnetic metals, the highest optical frequency at Γ, without any longitudinal shift, was typically 4% from the measured one and at worst 19% (12 crystals), but it gave a stable ferromagnet (hcp Co) a large imaginary mode in two programs."}, "notes": ["The force constants are from frozen waves at 6 distinct wavevectors, on a superlattice that is at least 16 Å across.", "The electrons are smeared by 0.15 eV, which weakens any anomaly that comes from the Fermi surface.", "The sums over the modes are given whether or not the crystal survives to each temperature, and leave out anharmonicity, thermal expansion, the electrons' part and the spins' part.", "The k-points can move a metal's low modes far: in our tests a denser mesh raised one by half in one metal, and made a large imaginary one real in another.", "An instability that the Fermi surface causes between the calculated wavevectors could be missed, as could a weak one to a uniform strain.", "The Debye temperature is that of a Debye spectrum with the same mean frequency, and can lie far from the usual one, which rests on the sound waves.", "The dispersion's lines are in the reciprocal axes of the conventional cell, and run from Γ up to the wave that doubles the primitive cell. A point with * is interpolated, which is least sure for the lowest branches, and can make a real mode imaginary.", "The remaining notes are on the crystal's structure and ground state.", "r²SCAN can choose the wrong magnetic order in a metal."], "structure": {"cell": {"a": 4.876}, "sites": [["Gd", "3c", 0, 0.5, 0.5], ["In", "1a", 0, 0, 0], ["N", "1b", 0.5, 0.5, 0.5]], "relaxed_in": "r²SCAN", "starting_structure": "a measured one from the Crystallography Open Database"}, "values": {"has_imaginary_modes": false, "highest_frequency_cm-1": 377, "optical_frequencies_at_gamma_cm-1": [98, 98, 98, 100, 100, 100, 144, 144, 144, 334, 334, 334], "frequencies_at_zone_boundary_cm-1": {"M": [36, 76, 76, 89, 89, 100, 103, 109, 109, 116, 119, 167, 323, 376, 376], "R": [40, 40, 40, 89, 89, 89, 108, 108, 117, 117, 117, 183, 350, 350, 350], "X": [70, 70, 77, 79, 79, 95, 104, 107, 107, 134, 134, 134, 327, 327, 375]}, "dispersion_cm-1": {"(ζ, 0, 0)": {"ζ = 0": [0, 0, 0, 98, 98, 98, 100, 100, 100, 144, 144, 144, 334, 334, 334], "ζ = 1/8*": [21, 21, 36, 96, 97, 97, 100, 100, 102, 143, 143, 144, 333, 333, 342], "ζ = 1/4*": [41, 41, 64, 90, 94, 94, 103, 103, 106, 140, 140, 142, 330, 330, 358], "ζ = 3/8*": [58, 58, 81, 84, 86, 86, 106, 106, 108, 136, 136, 137, 328, 328, 371], "ζ = 1/2": [70, 70, 77, 79, 79, 95, 104, 107, 107, 134, 134, 134, 327, 327, 375]}, "(ζ, ζ, 0)": {"ζ = 0": [0, 0, 0, 98, 98, 98, 100, 100, 100, 144, 144, 144, 334, 334, 334], "ζ = 1/8*": [29, 30, 49, 93, 97, 97, 100, 102, 104, 140, 142, 146, 332, 341, 341], "ζ = 1/4": [49, 57, 79, 83, 92, 94, 101, 105, 112, 128, 134, 153, 327, 357, 358], "ζ = 3/8*": [45, 73, 79, 80, 91, 101, 105, 107, 113, 117, 122, 162, 324, 372, 372], "ζ = 1/2": [36, 76, 76, 89, 89, 100, 103, 109, 109, 116, 119, 167, 323, 376, 376]}, "(ζ, ζ, ζ)": {"ζ = 0": [0, 0, 0, 98, 98, 98, 100, 100, 100, 144, 144, 144, 334, 334, 334], "ζ = 1/8*": [35, 35, 59, 91, 95, 95, 103, 104, 104, 139, 139, 149, 340, 340, 340], "ζ = 1/4*": [55, 55, 72, 88, 88, 101, 105, 110, 110, 126, 126, 163, 353, 355, 355], "ζ = 3/8*": [48, 48, 51, 88, 88, 96, 110, 110, 116, 117, 117, 178, 354, 357, 357], "ζ = 1/2": [40, 40, 40, 89, 89, 89, 108, 108, 117, 117, 117, 183, 350, 350, 350]}}, "density_of_states": {"bin_width_cm-1": 20, "percent_of_modes": [0, 1, 9, 10, 17, 28, 8, 4, 3, 0, 0, 0, 0, 0, 0, 0, 6, 6, 7]}, "mean_frequency_cm-1": 149, "mean_frequency_by_element_cm-1": {"Gd": 100, "In": 99, "N": 348}, "debye_temperature_of_the_mean_frequency_K": 286, "widest_gap_cm-1": 140, "branch_groups": [{"branches": 12, "range_cm-1": [0, 183], "kinetic_energy_percent": {"Gd": 75, "In": 25}}, {"branches": 3, "range_cm-1": [323, 377], "kinetic_energy_percent": {"N": 98}}], "zero_point_energy_meV_per_atom": 27.8, "vibrational_free_energy_meV_per_atom": {"50 K": 27, "100 K": 21, "200 K": -3, "298 K": -39, "600 K": -190, "1000 K": -450}, "vibrational_entropy_J_per_K_mol_atoms": {"50 K": 6.0, "100 K": 16.0, "200 K": 29.8, "298 K": 39.0, "600 K": 55.8, "1000 K": 68.5}, "isochoric_heat_capacity_J_per_K_mol_atoms": {"50 K": 10.8, "100 K": 17.6, "200 K": 22.1, "298 K": 23.5, "600 K": 24.6, "1000 K": 24.8}, "isochoric_specific_heat_at_298_K_J_per_g_K": 0.196, "mean_on_site_force_constant_N_per_m": {"Gd": 106, "In": 68, "N": 101}, "rms_displacement_along_one_axis_at_298_K_Å": {"Gd": 0.087, "In": 0.088, "N": 0.081}, "rms_displacement_along_one_axis_at_0_K_Å": {"Gd": 0.035, "In": 0.039, "N": 0.06}}, "ground_state": {"method": "r²SCAN", "program": "dft", "energy_above_hull_meV_per_atom": 0, "magnetic_order": "ferromagnetic"}, "notes_on_the_results": {"notes": ["The zone's boundary is listed only where a wave doubles the cell. The softest mode there has 100% of its kinetic energy on Gd. Gd moves furthest.", "The forces are those of its calculated ferromagnetic order at 0 K."]}, "run_times": {"this_property": ["r²SCAN single point (5 atoms, 864 k-points, spin-polarised): 40 s on 4 vCPUs (Intel Xeon).", "r²SCAN single point, 15 runs (spin-polarised): from 31 s (5 atoms, 864 k-points) to 10 min (20 atoms, 216 k-points) on 16 vCPUs, summing to 61 min.", "phonopy, phonon spectrum and thermal properties from given force constants (5 atoms): 1 s on 4 vCPUs (AMD EPYC).", "phonopy, phonon density of states from given force constants (5 atoms): 1 s on 4 vCPUs (AMD EPYC).", "phonopy, phonon dispersion from given force constants (5 atoms): 1 s on 4 vCPUs (AMD EPYC).", "Together these used 16 vCPU-hours."]}}